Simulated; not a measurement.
{"formula": "CaMnO(BO3)", "space_group": "Pnma", "property": "relaxed structure and formation energy", "method": {"name": "r²SCAN+U (U = 1.7 eV on Mn)", "program": "dft", "known_error": "On oxides and halides with a U in our tests, it missed measured formation enthalpies by 0.03 eV per atom and volumes by 1% on average. Its competing phases and elements may have used any of our builds. Put on one zero, their energies agreed within 0.13 meV per atom in nine of ten, but about one magnetic run in fifty ended in another state."}, "notes": ["A learned potential took the relaxation's first steps, and DFT finished it. No distortion of lower symmetry was looked for, except any that an order of spins or orbitals brings, so the crystal may be unstable against one.", "The hull is built from a list of measured and predicted phases of these elements, in the same method. Most of those were relaxed by a learned potential and then loosely by DFT, which in a few left the potential's cell as it was.", "The energies of the metals with a U, and of O₂, F₂ and Cl₂, each have a shift that is fitted to measured formation enthalpies.", "A label such as O1 counts that element's sites, in the structure's order.", "The formation energy is relative to fcc Ca, Mn's fitted energy, α-rhombohedral B and O₂'s fitted energy.", "Our list of phases has no other structure of this formula, so none was compared.", "In our tests on oxides, the gap in r²SCAN with a U missed measured ones by 0.5 eV on average, and was about as often too wide as too narrow.", "r²SCAN+U can choose the wrong magnetic order, or give one to a crystal that really has none."], "caution": "Some of these results are doubtful; see the notes after them.", "values": {"formation_energy_eV_per_atom": -2.758, "energy_above_hull_meV_per_atom": 0, "band_gap_eV": 1.94, "gap_is_direct": false, "least_direct_gap_eV": 2.02, "density_g_per_cm3": 3.69, "volume_Å3_per_atom": 10.92, "magnetic_order": "ferromagnetic", "kind_of_order_is_decided_in_this_method": false, "net_moment_μB_per_formula_unit": 4.0, "dimensions_of_bonding": 3, "is_polar": false, "nearest_neighbours_Å": {"B–O": 1.38, "Mn–O": 1.87, "Ca–O": 2.33}, "neighbours": {"Ca": "7 O at 2.33 to 2.55 Å", "Mn": "6 O (2 at 1.87, 2 at 1.97 and 2 at 2.31 Å) [MnO₆ octahedron, uneven bonds]", "B": "3 O (1 at 1.38 and 2 at 1.39 Å)", "O1": "2 Mn at 1.87 Å (104° apart) and 2 Ca at 2.33 and 2.35 Å", "O2": "1 B at 1.38 Å, 2 Mn at 2.31 Å and 1 Ca at 2.36 Å", "O3": "1 B at 1.39 Å, 1 Mn at 1.97 Å (B–O–Mn 125°) and 2 Ca at 2.43 and 2.55 Å"}, "shortest_distances_of_other_pairs_Å": {"Mn–Mn": 2.94, "Ca–Mn": 3.35, "Ca–Ca": 3.36}, "lowest_mixture_of_other_formulas": [{"formula": "Ca2B2O5", "space_group": "P2_12_12_1", "share_of_atoms": 0.514, "formation_energy_eV_per_atom": -3.148, "structure_is_from": "the Materials Project"}, {"formula": "CaMn7O12", "space_group": "Im-3", "share_of_atoms": 0.286, "formation_energy_eV_per_atom": -2.162, "structure_is_from": "the Materials Project"}, {"formula": "Mn3O4", "space_group": "I4_1/amd", "share_of_atoms": 0.1, "formation_energy_eV_per_atom": -2.061}, {"formula": "CaB2O4", "space_group": "Pccn", "share_of_atoms": 0.1, "formation_energy_eV_per_atom": -3.019, "structure_is_from": "the Materials Project"}], "energy_above_that_mixture_meV_per_atom": -13}, "structure": {"cell": {"a": 5.899, "b": 5.884, "c": 8.81}, "sites": [["Ca", "4c", 0.0264, 0.25, 0.341], ["Mn", "4a", 0, 0, 0], ["B", "4c", 0.1816, 0.25, 0.7303], ["O", "4c", 0.1472, 0.25, 0.0864], ["O", "4c", 0.2205, 0.25, 0.5759], ["O", "8d", 0.1608, 0.0443, 0.8058]], "relaxed_in": "r²SCAN+U (U = 1.7 eV on Mn)", "before_relaxation": {"source": "a guess, made by putting other elements into another crystal's structure, and relaxing or resizing it with learned potentials", "space_group": "Pnma", "cell": {"a": 5.925, "b": 5.884, "c": 8.786}, "sites": [["Ca", "4c", 0.0244, 0.25, 0.3412], ["Mn", "4a", 0, 0, 0], ["B", "4c", 0.18, 0.25, 0.7296], ["O", "4c", 0.145, 0.25, 0.0855], ["O", "4c", 0.2159, 0.25, 0.5749], ["O", "8d", 0.1604, 0.0446, 0.8063]]}}, "notes_on_the_results": {"notes": ["Through its 7 O, Ca shares faces with 2 Ca, edges with 4 Mn, and corners with 2 Mn and 5 B. Through its 6 O, Mn shares edges with 4 Ca and 2 Mn, and corners with 2 Ca and 4 B. Through its 3 O, B shares corners with 5 Ca and 4 Mn.", "The relaxed crystal is itself among the listed phases, one built by analogy with a form of SrMnBO₄.", "The magnetic order is undecided, since the lowest states are too close to rank with confidence.", "The gap depends on the order: in r²SCAN+U and on the same k-points, another state, with opposed spins and no net moment, has a gap that is 0.20 eV wider.", "Occupations of the d shells' natural orbitals, out of 1 for each spin, with U = 1.7 eV on Mn: Mn, majority 1.00 × 2, 0.99, 0.98, 0.47 and minority 0.26, 0.13, 0.10, 0.07, 0.04.", "The electrons with a U may settle in several states, and this is the lowest that a search found in this cell.", "The band gap is indirect, from Γ to the zone-boundary point k = (0, 0.5, 0.5). Both edges of the gap belong to the majority spin. The least direct gap within one spin lies at Γ. Here k is in the reciprocal axes of the conventional cell."]}, "run_times": {"relaxation_and_ground_state": ["The learned potential PET-OMat, first guess at the structure, which DFT may not use (28 atoms): 15 s on 4 vCPUs (AMD EPYC).", "r²SCAN+U single point, 6 runs (28 atoms, spin-polarised): from 19 s (24 k-points, light settings) to 28 s (36 k-points) on 4 vCPUs (AMD EPYC), summing to 2.3 min.", "r²SCAN+U single point, 17 runs (spin-polarised): from 9 s (28 atoms, 36 k-points, light settings) to 64 s (56 atoms, 80 k-points) on 16 vCPUs (AMD EPYC), summing to 6.1 min.", "r²SCAN+U search for the lowest filling of the orbitals, 2 runs (28 atoms, 8 k-points, spin-polarised, light settings): 14 to 17 s each on 4 vCPUs (AMD EPYC).", "r²SCAN+U relaxation (28 atoms, 36 k-points, spin-polarised, 6 steps): 22 s on 16 vCPUs (AMD EPYC).", "r²SCAN+U single point with band energies, 3 runs (28 atoms, 160 k-points, spin-polarised): from 21 s (bands at 7 k-points) to 47 s (bands at 72 k-points) on 16 vCPUs (AMD EPYC), summing to 93 s.", "Together these used 2.3 vCPU-hours."]}}